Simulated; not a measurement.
{"formula": "C2H8N2", "space_group": "P2_1/c", "property": "spin–orbit splittings at the band edges", "method": {"name": "r²SCAN with spin–orbit coupling", "program": "dft", "known_error": "In our tests on 11 semiconductors with no atom heavier than tellurium, r²SCAN's split-off energies were typically 5% under the measured ones (in Carrier and Wei, arXiv:cond-mat/0403409), while its gaps are usually too narrow, and its spin splittings have had only one test against measurement (Sakano et al., arXiv:1205.3005)."}, "notes": ["The bands, and so the gap, were made self-consistent with spin–orbit coupling, with no atom moved.", "The crystal has an inversion, which with time reversal keeps every level twofold, so no band's spins are split.", "Coordinates of k are in the reciprocal axes of the conventional cell.", "The remaining notes are on the crystal's structure and ground state.", "In a crystal of molecules, the gap in r²SCAN+rVV10 was typically 35 to 45% narrower than by G₀W₀ in our tests."], "values": {"r²SCAN_gap_without_the_coupling_eV": 4.94, "r²SCAN_gap_with_the_coupling_eV": 4.94, "valence_top_at": "near k = (0.23, 0.01, −0.34)", "conduction_bottom_at": "zone-boundary point k = (0.5, 0, 0)", "valence_spin_splitting_meV": 0, "valence_spin_splitting_coefficient_α_eV_Å": 0, "conduction_spin_splitting_meV": 0, "conduction_spin_splitting_coefficient_α_eV_Å": 0}, "structure": {"cell": {"a": 4.904, "b": 6.934, "c": 5.337, "beta": 114.89}, "sites": [["C", "4e", 0.0528, 0.0722, 0.1191], ["H", "4e", 0.0225, 0.0077, 0.2935], ["H", "4e", 0.0934, 0.6993, 0.444], ["H", "4e", 0.3946, 0.1976, 0.0529], ["H", "4e", 0.4999, 0.0153, 0.2679], ["N", "4e", 0.3657, 0.1341, 0.2138]], "relaxed_in": "r²SCAN+rVV10", "starting_structure": "a measured one from the Crystallography Open Database"}, "ground_state": {"method": "r²SCAN+rVV10", "program": "dft", "energy_above_hull_meV_per_atom": 86, "magnetic_order": "none"}, "notes_on_the_results": {"notes": ["Without the coupling, neither edge is a threefold level that lies clear of the other bands, so no split-off energy is given.", "The remaining notes are on the crystal's structure and ground state.", "Its volume ends 9% smaller than in the measured structure from which it began. The calculation leaves out thermal and zero-point expansion."]}, "run_times": {"this_property": ["r²SCAN single point (24 atoms, 60 k-points): 7 s on 4 vCPUs (Intel Xeon).", "r²SCAN single point (24 atoms, 240 k-points): 5 s on 16 vCPUs (Intel Xeon).", "r²SCAN single point with band energies (24 atoms, 60 k-points, bands at 146 k-points): 10 s on 16 vCPUs (Intel Xeon).", "r²SCAN single point with band energies, 2 runs (24 atoms, 60 k-points): 8 s (bands at 26 k-points) and 8 s (bands at 20 k-points) on 4 vCPUs (Intel Xeon).", "r²SCAN+SOC single point with band energies (24 atoms, 60 k-points, with a search for the band edges over many further k-points): 5 s on 16 vCPUs (AMD EPYC).", "Together these used 6.9 vCPU-minutes."]}}